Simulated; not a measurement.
{"formula": "ScPdGe", "space_group": "Pnma", "property": "plasma frequency and Fermi velocity", "method": {"name": "r²SCAN", "program": "The DFT code and BoltzTraP2 26.3.1", "known_error": "In our tests on 28 metals, its plasma frequencies missed the measured ones by 13% in the median and were mostly too high, most of all in the magnets Fe and FeSn, at 1.7 and 2.6 times the measured."}, "notes": ["BoltzTraP2 interpolated the bands from 1134 irreducible k-points. The sums over the Fermi surface are at 300 K, without spin–orbit coupling. The plasma frequency is Drude's, unscreened. All electrons are taken to have one mean free path λ, which isn't calculated. Correlations that make electrons heavier are left out."], "structure": {"cell": {"a": 6.61, "b": 4.102, "c": 7.626}, "sites": [["Sc", "4c", 0.015, 0.25, 0.1948], ["Pd", "4c", 0.168, 0.25, 0.5721], ["Ge", "4c", 0.2732, 0.25, 0.8905]], "relaxed_in": "r²SCAN", "starting_structure": "a calculated one from the Alexandria database"}, "values": {"plasma_frequency_eV": 3.18, "rms_fermi_velocity_1e5_m_per_s": 3.47, "resistivity_times_mean_free_path_1e-16_ohm_m2": 17.8, "lowest_plasma_frequency_eV": 2.58, "highest_plasma_frequency_eV": 4.04, "resistivity_times_mean_free_path_along_best_axis_1e-16_ohm_m2": 10.5, "resistivity_times_mean_free_path_along_worst_axis_1e-16_ohm_m2": 27.9}, "ground_state": {"method": "r²SCAN", "program": "dft", "energy_above_hull_meV_per_atom": 15, "magnetic_order": "none"}, "notes_on_the_results": {"notes": ["The plasma frequency is 4.04 eV along b, 2.70 along c and 2.58 along a, with a root mean square of 3.18. On their own k-mesh, these sums have 0.55 states per eV and atom at the Fermi level.", "The resistivity times λ is 10.5 × 10⁻¹⁶ Ω m² along b, 26.5 along c and 27.9 along a, with a harmonic mean of 17.8.", "The remaining notes are on the crystal's structure and ground state.", "The crystal lies 15 meV per atom above another structure of this formula, one from the Materials Project in space group P-62m."]}, "run_times": {"this_property": ["r²SCAN single point with band energies, 7 runs (12 atoms, 224 k-points): from 8 s (bands at 75 k-points) to 37 s (bands at 1,134 k-points) on 16 vCPUs (AMD EPYC), summing to 2.6 min.", "BoltzTraP2, band interpolation and Boltzmann transport, 4 runs (12 atoms, 6 bands): from 3 s (75 irreducible k-points) to 7 s (1,134 irreducible k-points) on 4 vCPUs (AMD EPYC), summing to 16 s.", "Together these used 42 vCPU-minutes."]}}